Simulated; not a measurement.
{"formula": "RbH2PO4", "space_group": "P2_1/m", "property": "relaxed structure and formation energy", "method": {"name": "r²SCAN", "program": "dft", "known_error": "On oxides and halides in our tests, it missed measured formation enthalpies by 0.07 eV per atom and volumes by 1% on average. Its competing phases and elements may have used one too. Put on one zero, their energies agreed within 0.13 meV per atom in nine of ten, but about one magnetic run in fifty ended in another state."}, "notes": ["A learned potential took the relaxation's first steps, and DFT finished it. No distortion of lower symmetry was looked for, except any that an order of spins or orbitals brings, so the crystal may be unstable against one.", "The hull is built from a list of measured and predicted phases of these elements, in the same method. Most of those were relaxed by a learned potential and then loosely by DFT, which in a few left the potential's cell as it was.", "The formation energy leaves out zero-point energy, which matters with so much hydrogen.", "A label such as H1 counts that element's sites, in the structure's order.", "The formation energy is relative to bcc Rb, H₂ molecules, black P (measured enthalpies usually start from red P or else from white P, which lies higher) and O₂ molecules.", "The gap in r²SCAN is typically 20 to 30% too narrow, by our tests."], "structure": {"cell": {"a": 4.875, "b": 6.021, "c": 7.481, "beta": 107.49}, "sites": [["Rb", "2e", 0.2751, 0.25, 0.7444], ["H", "2a", 0, 0, 0], ["H", "2e", 0.6823, 0.25, 0.3718], ["P", "2e", 0.211, 0.25, 0.2451], ["O", "2e", 0.5015, 0.25, 0.4099], ["O", "2e", 0.9726, 0.25, 0.3341], ["O", "4f", 0.2126, 0.0401, 0.1262]], "relaxed_in": "r²SCAN", "before_relaxation": {"source": "a calculated one from the Materials Project", "space_group": "P2_1/m", "cell": {"a": 4.902, "b": 6.217, "c": 7.546, "beta": 108.14}, "sites": [["Rb", "2e", 0.2908, 0.25, 0.7428], ["H", "2a", 0, 0, 0], ["H", "2e", 0.6787, 0.25, 0.3812], ["P", "2e", 0.2037, 0.25, 0.2475], ["O", "2e", 0.4947, 0.25, 0.4171], ["O", "2e", 0.9623, 0.25, 0.3338], ["O", "4f", 0.2093, 0.0448, 0.1297]]}}, "values": {"formation_energy_eV_per_atom": -1.947, "energy_above_hull_meV_per_atom": 12, "cohesive_energy_eV_per_atom": 4.47, "band_gap_eV": 5.94, "gap_is_direct": false, "least_direct_gap_eV": 6.1, "density_g_per_cm3": 2.89, "volume_Å3_per_atom": 13.09, "magnetic_order": "none", "dimensions_of_bonding": 3, "is_polar": false, "nearest_neighbours_Å": {"H–O": 1.0, "P–O": 1.5, "Rb–O": 2.96}, "neighbours": {"Rb": "10 O at 2.96 to 3.32 Å [2 more O at 3.51 Å]", "H1": "2 O at 1.20 Å (180° apart)", "H2": "1 O at 1.00 Å, facing 1 O at 1.52 Å (O–H···O 174°)", "P": "4 O (1 at 1.50, 2 at 1.55 and 1 at 1.57 Å)", "O1": "1 H at 1.00 Å, 1 P at 1.57 Å and 1 Rb at 3.02 Å", "O2": "1 P at 1.50 Å and 3 Rb (1 at 2.98 and 2 at 3.23 Å)", "O3": "1 H at 1.20 Å, 1 P at 1.55 Å and 3 Rb (1 at 2.96, 1 at 3.22 and 1 at 3.32 Å)"}, "shortest_distances_of_other_pairs_Å": {"Rb–P": 3.65}, "lowest_mixture_of_other_formulas": [{"formula": "Rb3(H3PO4)2(HPO4)(H2PO4)", "space_group": "Cc", "share_of_atoms": 0.667, "formation_energy_eV_per_atom": -1.876, "structure_is_from": "the Materials Project"}, {"formula": "Rb3H3P2O8", "space_group": "C2/m", "share_of_atoms": 0.333, "formation_energy_eV_per_atom": -2.074, "structure_is_from": "OQMD"}], "energy_above_that_mixture_meV_per_atom": -5}, "measured": ["Measured on RbH2PO4 (tetragonal, I-42d): density 2.8 g/cm³ (single crystal, 298 K).", "Measured on RbH2PO4 (tetragonal, I-42d): density 2.866 g/cm³ (293 K).", "Measured on RbH2PO4 (I-42d): formation enthalpy -2.0336 eV/atom (298 K).", "Measured on RbH2PO4 (I-42d): formation enthalpy -1562.9 kJ/mol, or -2.0248 eV/atom (298 K).", "Measured on RbH2PO4 (I-42d): formation enthalpy -1562.9 kJ/mol (298 K).", "Measured: volume 13.58 Å³/atom (diffraction)."], "notes_on_the_results": {"notes": ["The crystal lies 12 meV per atom above another structure of this formula, one from the Materials Project in space group Fdd2. That structure has a formation energy of −1.960 eV per atom and 13.3 Å³ per atom, and is listed with 16 atoms in its primitive cell. On its own mesh of k-points, that structure's gap is 6.0 eV in r²SCAN. The Materials Project or the COD lists a sample in that space group.", "No moments survive from a start with parallel spins.", "The band gap is indirect, from the zone-boundary point k = (0.5, 0, −0.5) to Γ. The least direct gap lies at Γ. Here k is in the reciprocal axes of the conventional cell."]}, "run_times": {"relaxation_and_ground_state": ["r²SCAN single point (16 atoms, 54 k-points, spin-polarised): 13 s on 4 vCPUs (AMD EPYC).", "r²SCAN single point (16 atoms, 180 k-points): 8 s on 16 vCPUs (AMD EPYC).", "r²SCAN relaxation (16 atoms, 54 k-points, 7 steps): 8 s on 16 vCPUs (AMD EPYC).", "r²SCAN single point with band energies (16 atoms, 54 k-points, bands at 101 k-points): 9 s on 16 vCPUs (AMD EPYC).", "r²SCAN single point with band energies (16 atoms, 54 k-points, bands at 10 k-points): 10 s on 4 vCPUs (AMD EPYC).", "Together these used 8.2 vCPU-minutes."]}}